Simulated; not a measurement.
{"material": "β-Al₀.₂₅Ga₁.₇₅O₃/β-Al₀.₂₅In₀.₂₅Ga₁.₅O₃ on β-Al₀.₂₅Ga₁.₇₅O₃(001)", "family": "junctions of β-Ga₂O₃'s alloys", "design": {"substrate": "beta-Al0.25Ga1.75O3", "face": "001", "first": "beta-Al0.25Ga1.75O3", "second": "beta-Al0.25In0.25Ga1.5O3"}, "junction": "β-Al₀.₂₅Ga₁.₇₅O₃/β-Al₀.₂₅In₀.₂₅Ga₁.₅O₃ on β-Al₀.₂₅Ga₁.₇₅O₃(001)", "structure": "β-gallia", "substrate": "β-Al₀.₂₅Ga₁.₇₅O₃", "face": "(001)", "method": {"program": "dft", "version": "0.2.0 for most permittivities and relaxations of superlattices", "settings": "PAW at 520 eV. Each layer is relaxed in r²SCAN as a strained bulk crystal. Its band edges are those of a dielectric-dependent hybrid, which is PBE0 with its share of exact exchange set once to the inverse of the layer's electronic permittivity in r²SCAN. r²SCAN adds the shifts from a finer k-mesh and from spin–orbit coupling. The potentials at the atoms of an r²SCAN superlattice line up the two layers, whose middles are held while the interfaces relax, and the barriers are the mean of its two interfaces'."}, "check_against_measurements": {"summary": "The barrier for electrons was compared with 10 measured junctions of β-(Al,Ga)₂O₃ on β-Ga₂O₃ (Bhuiyan et al., 2020, 2021 and 2023; Wakabayashi et al., 2018), each a valence offset from photoemission plus measured gaps, with up to 52% Al, which was rounded to eighths. Its mean error was 0.07 eV in a value and 0.12 eV in a change between two junctions, but nine of the ten come from one laboratory and are uncertain by 0.15 to 0.2 eV, and four are on (100), which isn't offered here since its calculated value depends by up to 0.2 eV on where the alloy's cell is cut. The barrier for holes, on which the type of alignment rests, failed its check, and the face's effect, alloys with In or more Al, other substrates and the gaps are unchecked.", "properties": {"barrier for electrons": {"bar": "met", "least_change_taken_as_resolved": "0.2 eV"}}, "failed": {"barrier for holes": "an error in a change of 0.133 eV, against a bar of 0.06 and 0.125 for predicting no change"}}, "warnings": "An alloy is one small ordered cell, the interfaces are undoped, and the atoms don't vibrate. Whether a layer could be grown, or would relax its strain, separate or take another structure, is untested.", "definitions": "The barrier for electrons is the second layer's conduction edge less the first's, and that for holes is the first's valence edge less the second's. Of the four methods, the last is the result, and the only one that the check against measurements speaks of. The substrate only sets the lattice in the plane. Strain is positive under tension, against a lattice that in an alloy is interpolated linearly between calculated ones.", "barriers_from_the_first_layer_into_the_second_eV": {"r²SCAN": {"electrons": -0.189, "holes": 0.021}, "HSE06": {"electrons": -0.206, "holes": 0.016}, "dielectric-dependent hybrid": {"electrons": -0.216, "holes": 0.001}, "that hybrid with spin–orbit coupling": {"electrons": -0.216, "holes": 0.001}}, "calculated_alignment": "between straddling and staggered, as one barrier is under 0.1 eV", "layers": [{"material": "β-Al₀.₂₅Ga₁.₇₅O₃", "is_an_ordered_model_of_an_alloy": true, "strains_along_the_cell_vectors_in_the_plane_percent": [0.0, 0.0], "principal_strains_in_the_plane_percent": [0.0, 0.0], "strain_along_the_growth_percent": -0.02, "mean_bonds_A": {"Al–O": 1.944, "Ga–O": 1.994, "Ga–O in tetrahedra": 1.844}, "electronic_permittivity_r2scan": 3.66, "share_of_exact_exchange": 0.273, "orbitals_of_the_edges_r2scan": {"valence": {"O 2p": 0.985, "Ga 4p": 0.006, "Ga 3d": 0.006}, "conduction": {"O 2s": 0.314, "O 2p": 0.026, "Al 3s": 0.04, "Ga 4s": 0.607, "Ga 4p": 0.013}}, "gap_eV": {"r²SCAN": 3.199, "HSE06": 4.338, "dielectric-dependent hybrid": 5.296, "that hybrid with spin–orbit coupling": 5.297}, "structure_before_relaxing_A": {"symbols": ["O", "O", "O", "O", "O", "O", "O", "O", "O", "O", "O", "O", "Al", "Ga", "Ga", "Ga", "Ga", "Ga", "Ga", "Ga"], "cell": [[12.198, 0.0, 0.0], [0.0, 3.023, 0.0], [-1.383838, 0.0, 5.617047]], "positions": [[1.860448, 0.0, 0.617875], [7.959448, 1.5115, 0.617875], [5.694562, 0.0, 1.443581], [11.793562, 1.5115, 1.443581], [9.483009, 0.0, 2.45465], [3.384009, 1.5115, 2.45465], [1.331153, 0.0, 3.162398], [7.430153, 1.5115, 3.162398], [5.1196, 0.0, 4.173466], [-0.9794, 1.5115, 4.173466], [8.953714, 0.0, 4.999172], [2.854714, 1.5115, 4.999172], [7.616155, 0.0, 1.763753], [1.517155, 1.5115, 1.763753], [3.198007, 0.0, 3.853294], [9.297007, 1.5115, 3.853294], [10.816493, 0.0, 1.151495], [4.717493, 1.5115, 1.151495], [-0.002331, 0.0, 4.465552], [6.096669, 1.5115, 4.465552]]}, "structure_after_relaxing_A": {"symbols": ["O", "O", "O", "O", "O", "O", "O", "O", "O", "O", "O", "O", "Al", "Ga", "Ga", "Ga", "Ga", "Ga", "Ga", "Ga"], "cell": [[12.198, 0.0, 0.0], [0.0, 3.023, 0.0], [-1.392654, 0.0, 5.615972]], "positions": [[1.8468, -0.0, 0.60522], [7.918745, 1.5115, 0.66678], [5.764301, 0.0, 1.457642], [11.782381, 1.5115, 1.432715], [9.418602, -0.0, 2.414952], [3.397301, 1.5115, 2.453494], [1.335237, 0.0, 3.164698], [7.413583, 1.5115, 3.123184], [5.131485, 0.0, 4.188862], [-1.013173, 1.5115, 4.158635], [8.913346, -0.0, 4.986986], [2.871451, 1.5115, 5.023259], [7.596848, -0.0, 1.773062], [1.50402, 1.5115, 1.763857], [3.229262, 0.0, 3.862202], [9.281853, 1.5115, 3.82525], [10.782343, -0.0, 1.141464], [4.758623, 1.5115, 1.17413], [-0.010473, -0.0, 4.452689], [6.130927, 1.5115, 4.490641]]}}, {"material": "β-Al₀.₂₅In₀.₂₅Ga₁.₅O₃", "is_an_ordered_model_of_an_alloy": true, "strains_along_the_cell_vectors_in_the_plane_percent": [-1.47, -1.53], "principal_strains_in_the_plane_percent": [-1.53, -1.47], "strain_along_the_growth_percent": 1.16, "mean_bonds_A": {"In–O": 2.13, "Al–O": 1.94, "Ga–O": 1.996, "Ga–O in tetrahedra": 1.841}, "electronic_permittivity_r2scan": 3.7, "share_of_exact_exchange": 0.271, "orbitals_of_the_edges_r2scan": {"valence": {"O 2p": 0.981, "Ga 4p": 0.007, "Ga 3d": 0.005}, "conduction": {"O 2s": 0.306, "O 2p": 0.038, "In 5s": 0.125, "Al 3s": 0.037, "Ga 4s": 0.476, "Ga 4p": 0.017}}, "gap_eV": {"r²SCAN": 3.031, "HSE06": 4.148, "dielectric-dependent hybrid": 5.081, "that hybrid with spin–orbit coupling": 5.082}, "structure_before_relaxing_A": {"symbols": ["O", "O", "O", "O", "O", "O", "O", "O", "O", "O", "O", "O", "In", "Al", "Ga", "Ga", "Ga", "Ga", "Ga", "Ga"], "cell": [[12.198, 0.0, 0.0], [0.0, 3.023, 0.0], [-1.360672, 0.0, 5.731911]], "positions": [[1.862996, 0.0, 0.63051], [7.961996, 1.5115, 0.63051], [5.700515, 0.0, 1.473101], [11.799515, 1.5115, 1.473101], [9.493132, 0.0, 2.504845], [3.394132, 1.5115, 2.504845], [1.344196, 0.0, 3.227066], [7.443196, 1.5115, 3.227066], [5.136813, 0.0, 4.25881], [-0.962187, 1.5115, 4.25881], [8.974332, 0.0, 5.101401], [2.875332, 1.5115, 5.101401], [7.623429, 0.0, 1.79982], [1.524429, 1.5115, 1.79982], [3.213899, 0.0, 3.932091], [9.312899, 1.5115, 3.932091], [10.821242, 0.0, 1.175042], [4.722242, 1.5115, 1.175042], [0.016086, 0.0, 4.55687], [6.115086, 1.5115, 4.55687]]}, "structure_after_relaxing_A": {"symbols": ["O", "O", "O", "O", "O", "O", "O", "O", "O", "O", "O", "O", "In", "Al", "Ga", "Ga", "Ga", "Ga", "Ga", "Ga"], "cell": [[12.198, 0.0, 0.0], [0.0, 3.023, 0.0], [-1.344246, 0.0, 5.746008]], "positions": [[1.870324, 0.0, 0.706304], [8.038221, 1.5115, 0.478925], [5.520774, -0.0, 1.356482], [11.900639, 1.5115, 1.500784], [9.64001, 0.0, 2.609525], [3.301405, 1.5115, 2.467499], [1.31818, -0.0, 3.177423], [7.494805, 1.5115, 3.362689], [5.079585, -0.0, 4.197912], [-0.857182, 1.5115, 4.35026], [9.10754, 0.0, 5.192792], [2.77897, 1.5115, 5.025622], [7.592673, -0.0, 1.826394], [1.500192, 1.5115, 1.834979], [3.178799, -0.0, 3.858184], [9.443622, 1.5115, 4.034524], [10.902875, 0.0, 1.232584], [4.526687, 1.5115, 1.068259], [0.130978, 0.0, 4.64341], [6.06844, 1.5115, 4.53553]]}}], "superlattice": {"thicknesses_A": {"β-Al₀.₂₅Ga₁.₇₅O₃": 14.0, "β-Al₀.₂₅In₀.₂₅Ga₁.₅O₃": 14.4}, "atoms_held": [1, 4, 7, 10, 13, 16, 19, 21, 23, 25, 26, 28, 31, 34, 37, 39, 41, 44, 46, 48, 51, 53, 54, 56, 58, 60, 63, 66, 69, 72, 75, 78, 80, 82, 85, 88, 91, 93, 95, 98], "structure_before_relaxing_A": {"symbols": ["O", "O", "O", "O", "O", "O", "O", "O", "O", "O", "O", "O", "O", "O", "O", "O", "O", "O", "O", "O", "O", "O", "O", "O", "O", "O", "O", "O", "O", "O", "Al", "Al", "Al", "Ga", "Ga", "Ga", "Ga", "Ga", "Ga", "Ga", "Ga", "Ga", "Ga", "Ga", "Ga", "Ga", "Ga", "Ga", "Ga", "Ga", "O", "O", "O", "O", "O", "O", "O", "O", "O", "O", "O", "O", "O", "O", "O", "O", "O", "O", "O", "O", "O", "O", "O", "O", "O", "O", "O", "O", "O", "O", "In", "In", "Al", "Al", "Ga", "Ga", "Ga", "Ga", "Ga", "Ga", "Ga", "Ga", "Ga", "Ga", "Ga", "Ga", "Ga", "Ga", "Ga", "Ga"], "cell": [[12.198, 0.0, 0.0], [0.0, 3.023, 0.0], [5.35575, 0.0, 28.40495]], "positions": [[1.8468, 0.0, 0.60522], [12.652146, 0.0, 6.221192], [11.259492, 0.0, 11.837164], [7.918745, 1.5115, 0.66678], [6.526091, 1.5115, 6.282752], [5.133437, 1.5115, 11.898724], [5.764301, 0.0, 1.457642], [4.371647, 0.0, 7.073614], [2.978993, 0.0, 12.689586], [11.782381, 1.5115, 1.432715], [10.389727, 1.5115, 7.048687], [8.997073, 1.5115, 12.664659], [9.418602, 0.0, 2.414952], [8.025948, 0.0, 8.030924], [6.633294, 0.0, 13.646896], [3.397301, 1.5115, 2.453494], [2.004647, 1.5115, 8.069466], [12.809993, 1.5115, 13.685438], [1.335237, 0.0, 3.164698], [12.140583, 0.0, 8.78067], [7.413583, 1.5115, 3.123184], [6.020929, 1.5115, 8.739156], [5.131485, 0.0, 4.188862], [3.738831, 0.0, 9.804834], [11.184827, 1.5115, 4.158635], [9.792173, 1.5115, 9.774607], [8.913346, 0.0, 4.986986], [7.520692, 0.0, 10.602958], [2.871451, 1.5115, 5.023259], [13.676797, 1.5115, 10.639231], [7.596848, 0.0, 1.773062], [6.204194, 0.0, 7.389034], [4.81154, 0.0, 13.005006], [1.50402, 1.5115, 1.763857], [12.309366, 1.5115, 7.379829], [10.916712, 1.5115, 12.995801], [3.229262, 0.0, 3.862202], [1.836608, 0.0, 9.478174], [9.281853, 1.5115, 3.82525], [7.889199, 1.5115, 9.441222], [10.782343, 0.0, 1.141464], [9.389689, 0.0, 6.757436], [7.997035, 0.0, 12.373408], [4.758623, 1.5115, 1.17413], [3.365969, 1.5115, 6.790102], [14.171315, 1.5115, 12.406074], [12.187527, 0.0, 4.452689], [10.794873, 0.0, 10.068661], [6.130927, 1.5115, 4.490641], [4.738273, 1.5115, 10.106613], [9.914566, 0.0, 17.619238], [8.57032, 0.0, 23.365246], [3.884463, 1.5115, 17.391859], [14.738217, 1.5115, 23.137867], [13.565016, 0.0, 18.269416], [12.22077, 0.0, 24.015424], [7.746881, 1.5115, 18.413718], [6.402635, 1.5115, 24.159726], [5.486252, 0.0, 19.522459], [16.340006, 0.0, 25.268467], [11.345647, 1.5115, 19.380433], [10.001401, 1.5115, 25.126441], [10.706668, 0.0, 14.344349], [9.362422, 0.0, 20.090357], [8.018176, 0.0, 25.836365], [4.685293, 1.5115, 14.529615], [15.539047, 1.5115, 20.275623], [14.194801, 1.5115, 26.021631], [14.468073, 0.0, 15.364838], [13.123827, 0.0, 21.110846], [11.779581, 0.0, 26.856854], [8.531306, 1.5115, 15.517186], [7.18706, 1.5115, 21.263194], [5.842814, 1.5115, 27.009202], [6.298028, 0.0, 16.359718], [4.953782, 0.0, 22.105726], [15.807536, 0.0, 27.851734], [12.167458, 1.5115, 16.192548], [10.823212, 1.5115, 21.938556], [9.478966, 1.5115, 27.684564], [15.636915, 0.0, 18.739328], [14.292669, 0.0, 24.485336], [9.544434, 1.5115, 18.747913], [8.200188, 1.5115, 24.493921], [12.567287, 0.0, 15.02511], [11.223041, 0.0, 20.771118], [9.878795, 0.0, 26.517126], [6.63411, 1.5115, 15.20145], [5.289864, 1.5115, 20.947458], [16.143618, 1.5115, 26.693466], [6.749117, 0.0, 18.145518], [5.404871, 0.0, 23.891526], [12.570929, 1.5115, 17.981193], [11.226683, 1.5115, 23.727201], [9.519466, 0.0, 15.810336], [8.17522, 0.0, 21.556344], [6.830974, 0.0, 27.302352], [3.258928, 1.5115, 15.702456], [14.112682, 1.5115, 21.448464], [12.768436, 1.5115, 27.194472]]}, "structure_after_relaxing_A": {"symbols": ["O", "O", "O", "O", "O", "O", "O", "O", "O", "O", "O", "O", "O", "O", "O", "O", "O", "O", "O", "O", "O", "O", "O", "O", "O", "O", "O", "O", "O", "O", "Al", "Al", "Al", "Ga", "Ga", "Ga", "Ga", "Ga", "Ga", "Ga", "Ga", "Ga", "Ga", "Ga", "Ga", "Ga", "Ga", "Ga", "Ga", "Ga", "O", "O", "O", "O", "O", "O", "O", "O", "O", "O", "O", "O", "O", "O", "O", "O", "O", "O", "O", "O", "O", "O", "O", "O", "O", "O", "O", "O", "O", "O", "In", "In", "Al", "Al", "Ga", "Ga", "Ga", "Ga", "Ga", "Ga", "Ga", "Ga", "Ga", "Ga", "Ga", "Ga", "Ga", "Ga", "Ga", "Ga"], "cell": [[12.198, 0.0, 0.0], [0.0, 3.023, 0.0], [5.35575, 0.0, 28.40495]], "positions": [[1.886898, -0.0, 0.603116], [12.652146, 0.0, 6.221192], [11.24857, 0.0, 11.844627], [7.879835, 1.5115, 0.662875], [6.526091, 1.5115, 6.282752], [5.161532, 1.5115, 11.916266], [5.741202, -0.0, 1.410519], [4.371647, 0.0, 7.073614], [3.006226, 0.0, 12.71554], [11.80011, 1.5115, 1.456524], [10.389727, 1.5115, 7.048687], [8.984183, 1.5115, 12.66862], [9.409209, -0.0, 2.405852], [8.025948, 0.0, 8.030924], [6.662245, 0.0, 13.710147], [3.40486, 1.5115, 2.446818], [2.004647, 1.5115, 8.069466], [12.814028, 1.5115, 13.672146], [1.341181, 0.0, 3.166411], [12.140583, 0.0, 8.78067], [7.404297, 1.5115, 3.115074], [6.020929, 1.5115, 8.739156], [5.135921, -0.0, 4.178489], [3.738831, 0.0, 9.804834], [11.181496, 1.5115, 4.158401], [9.792173, 1.5115, 9.774607], [8.913346, 0.0, 4.986986], [7.520816, 0.0, 10.609838], [2.871451, 1.5115, 5.023259], [13.690118, 1.5115, 10.645119], [7.574452, 0.0, 1.775533], [6.204194, 0.0, 7.389034], [4.85414, 0.0, 13.040977], [1.518698, 1.5115, 1.759869], [12.309366, 1.5115, 7.379829], [10.891127, 1.5115, 13.006863], [3.231743, -0.0, 3.860959], [1.836608, 0.0, 9.478174], [9.279822, 1.5115, 3.823367], [7.889199, 1.5115, 9.441222], [10.802795, 0.0, 1.16017], [9.389689, 0.0, 6.757436], [7.987679, 0.0, 12.392367], [4.727419, 1.5115, 1.126468], [3.365969, 1.5115, 6.790102], [14.192276, 1.5115, 12.40994], [12.187527, 0.0, 4.452689], [10.792689, 0.0, 10.076331], [6.130927, 1.5115, 4.490641], [4.744129, 1.5115, 10.121803], [9.891239, -0.0, 17.609411], [8.57032, 0.0, 23.365246], [3.922805, 1.5115, 17.388924], [14.738217, 1.5115, 23.137867], [13.565016, 0.0, 18.269416], [12.213392, -0.0, 24.005933], [7.746881, 1.5115, 18.413718], [6.410219, 1.5115, 24.181347], [5.486252, 0.0, 19.522459], [16.320874, -0.0, 25.243122], [11.345647, 1.5115, 19.380433], [10.017312, 1.5115, 25.145976], [10.732301, 0.0, 14.397983], [9.362422, 0.0, 20.090357], [8.05077, 0.0, 25.854087], [4.671862, 1.5115, 14.386278], [15.539047, 1.5115, 20.275623], [14.174347, 1.5115, 26.034975], [14.506388, 0.0, 15.434729], [13.123827, 0.0, 21.110846], [11.841987, 0.0, 26.880221], [8.481094, 1.5115, 15.470145], [7.18706, 1.5115, 21.263194], [5.793735, 1.5115, 26.978629], [6.269085, -0.0, 16.333583], [4.953782, 0.0, 22.105726], [15.72082, -0.0, 27.793095], [12.178019, 1.5115, 16.206408], [10.823212, 1.5115, 21.938556], [9.603792, 1.5115, 27.747001], [15.636915, 0.0, 18.739328], [14.263747, 0.0, 24.485797], [9.544434, 1.5115, 18.747913], [8.221955, 1.5115, 24.498202], [12.614294, 0.0, 15.06077], [11.223041, 0.0, 20.771118], [9.93071, 0.0, 26.560452], [6.563172, 1.5115, 15.155308], [5.289864, 1.5115, 20.947458], [16.102381, 1.5115, 26.643983], [6.739424, -0.0, 18.127464], [5.404871, 0.0, 23.891526], [12.579564, 1.5115, 17.985547], [11.226683, 1.5115, 23.727201], [9.475063, -0.0, 15.806023], [8.17522, 0.0, 21.556344], [6.790992, -0.0, 27.228526], [3.328478, 1.5115, 15.672738], [14.112682, 1.5115, 21.448464], [12.805078, 1.5115, 27.296431]]}}, "run_times": ["r²SCAN relaxation of a strained layer in the DFT code, 2 runs (20 atoms): 27 to 53 s each on 16 vCPUs (AMD EPYC).", "r²SCAN bands and permittivity of a strained layer in the DFT code, 2 runs (20 atoms): 87 to 95 s each on 16 vCPUs (AMD EPYC).", "r²SCAN, HSE06, dielectric-dependent hybrid and spin–orbit levels of a strained layer in the DFT code, 2 runs (20 atoms): 91 to 97 s each on 16 vCPUs (AMD EPYC).", "r²SCAN relaxation of the superlattice (100 atoms): 106 s on 16 vCPUs (AMD EPYC)."]}